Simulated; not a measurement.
{"formula": "LiAlO2", "space_group": "P4_12_12", "property": "relaxed structure and ground state", "method": {"name": "PBEsol", "program": "dft", "in_general": "The crystal is relaxed with density functional theory in a plane-wave PAW code, using PBEsol, a GGA functional, with spin. DFT starts from a learned potential's guess (PET-MAD or PET-OMat) where that lies near the starting structure, and from the starting structure too where the guess goes far. A few collinear magnetic orders are tried wherever a moment survives, and the relaxation keeps the starting symmetry unless such an order lowers it. All this is at 0 K, for perfectly ordered crystals, without zero-point energy, spin–orbit coupling, a Hubbard U or long-range dispersion forces."}, "values": {"volume_Å3_per_atom": 10.46, "density_g_per_cm3": 2.62, "formation_energy_eV_per_atom": -2.751, "band_gap_eV": 4.63, "least_direct_gap_eV": 4.63, "magnetic_order": "none"}, "structure": {"cell": {"a": 5.171, "c": 6.258}, "sites": [["Li", "4a", 0.1864, 0.1864, 0], ["Al", "4a", 0.8242, 0.8242, 0], ["O", "8b", 0.1651, 0.7926, 0.9794]], "relaxed_in": "PBEsol", "starting_structure": "a measured one from the Crystallography Open Database", "before_relaxation": {"space_group": "P4_12_12", "cell": {"a": 5.159, "c": 6.27}, "sites": [["Li", "4a", 0.1864, 0.1864, 0], ["Al", "4a", 0.8261, 0.8261, 0], ["O", "8b", 0.1631, 0.7903, 0.9774]]}}, "measured": ["Measured at 345 K: a = 5.159 Å and c = 6.270 Å (Wiedemann et al., Chemistry of Materials, 2016; COD 4002659). The relaxed volume is 0.3% larger. In the measured cell, the relaxed fractional coordinates put every atom within 0.02 Å of its measured place."], "notes_on_the_results": {"notes": ["Relaxed LiAlO₂: space group P4_12_12, 16 atoms in the primitive cell, 10.46 Å³ per atom, 2.62 g/cm³", "Neighbours: Li has 4 O (2 at 1.94 and 2 at 2.04 Å) [LiO₄, with angles of 84, 111 and 123°]. Al has 4 O (2 at 1.76 and 2 at 1.77 Å) [AlO₄ tetrahedron, angles 101 to 112°]. O has 2 Al at 1.76 and 1.77 Å and 2 Li at 1.94 and 2.04 Å. The shortest Li–Al distance is 2.65 Å, Li–Li 3.09 Å and Al–Al 3.12 Å.", "Formation energy: −2.751 eV per atom, from bcc Li (space group Im-3m), fcc Al (space group Fm-3m) and O₂ molecules.", "Magnetism: no moments survive from a start with parallel spins.", "Band gap (PBEsol): 4.63 eV, direct, at Γ."]}, "run_times": {"this_calculation": ["PBEsol single point, 2 runs (16 atoms): 13 s (64 k-points, spin-polarised) and 15 s (216 k-points) on 4 vCPUs (Intel Xeon).", "PBEsol relaxation (16 atoms, 64 k-points, 6 steps): 16 s on 4 vCPUs (Intel Xeon).", "PBEsol single point with band energies, 2 runs (16 atoms, 64 k-points): 4 s (bands at 3 k-points) and 22 s (bands at 58 k-points) on 4 vCPUs.", "Together these used 4.7 vCPU-minutes."]}}